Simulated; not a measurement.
{"formula": "Ca3PBr3", "space_group": "I4_132", "property": "band gap under pressure", "method": {"name": "r²SCAN+rVV10, from cells of slightly less and more volume with the shape and atoms relaxed, at 0 K", "program": "our DFT code", "known_error": "In our tests of r²SCAN on nine mostly stiff crystals without moments, the gap's dE/d ln V was on average 1.0 eV from the measured one and its dE/dP 7 meV per GPa, though a soft crystal's error per GPa can be many times that."}, "notes": ["The remaining notes are on the crystal's structure and ground state.", "The gap in r²SCAN+rVV10 is typically 20 to 30% too narrow, by our tests."], "structure": {"cell": {"a": 11.709}, "sites": [["Ca", "24g", 0.125, 0.1159, 0.3659], ["P", "8a", 0.125, 0.125, 0.125], ["Br", "24h", 0.125, 0.3772, 0.8728]], "relaxed_in": "r²SCAN+rVV10", "starting_structure": "a guess, made by putting other elements into another crystal's structure, and relaxing or resizing it with learned potentials"}, "values": {"gap_slope_with_pressure_meV_per_GPa": -93.9, "gap_slope_with_log_volume_eV": 2.69, "least_direct_gap_slope_with_log_volume_eV": 2.19, "hydrostatic_bulk_modulus_GPa": 28.6}, "ground_state": {"method": "r²SCAN+rVV10", "program": "our DFT code", "energy_above_hull_meV_per_atom": 0, "band_gap_eV": 2.33, "magnetic_order": "none"}, "notes_on_the_results": {"notes": ["With 2% less and more volume (steps of 0.02 in ln V), and the shape and atoms relaxed, the pressure changes by +0.61 and −0.54 GPa, which is a bulk modulus of 28.6 GPa.", "The r²SCAN+rVV10 gap changes by −54 meV when squeezed and by +54 meV when stretched, so dE/d ln V is 2.69 eV and dE/dP is −93.9 meV per GPa.", "The least direct gap changes by −44 meV when squeezed and by +44 meV when stretched, so its dE/d ln V is 2.19 eV and its dE/dP is −76.6 meV per GPa.", "The remaining notes are on the crystal's structure and ground state.", "An estimate puts this formula's other structure higher. It rests on a stored DFT result in ABINIT's r²SCAN, shifted by a fit to the scale of our DFT code's r²SCAN+rVV10. Only the shift depends on a structure that a learned potential relaxed."]}, "run_times": {"this_property": ["Our DFT code, r²SCAN+rVV10 relaxation in a fixed cell, 3 runs (28 atoms, 4×4×4 k-mesh): from 8 s (1 step) to 36 s (4 steps) on 16 vCPUs, summing to 70 s.", "Our DFT code, r²SCAN+rVV10 single point with band energies, 3 runs (28 atoms, 3×3×3 k-mesh, bands at 16 k-points): 16 to 32 s each on 16 vCPUs, summing to 72 s.", "Together these used 38 vCPU-minutes."]}}